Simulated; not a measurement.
{"formula": "NbHBr6", "space_group": "P-1", "property": "band gap", "method": {"name": "HSE06, without phonons or spin–orbit coupling, but for the values that name the coupling", "program": "dft", "known_error": "We have no test on such crystals, and in our tests on other compounds of early transition metals HSE06 was usually wider than the measured gap, mostly an edge of absorption, by 0.4 to 1.0 eV."}, "notes": ["HSE06's band edges were sought on its k-mesh, at points where the ground state's bands lie at or near their edges, and where its own levels pointed to a narrower gap. So a place that symmetry doesn't fix is usually taken from those bands, and is only rough.", "Coordinates of k are in the reciprocal axes of the conventional cell."], "structure": {"cell": {"a": 6.552, "b": 6.509, "c": 6.416, "alpha": 101.3, "beta": 96.13, "gamma": 120.4}, "sites": [["Nb", "1a", 0, 0, 0], ["H", "1d", 0.5, 0, 0], ["Br", "2i", 0.086, 0.3914, 0.2512], ["Br", "2i", 0.2337, 0.2366, 0.7595], ["Br", "2i", 0.4025, 0.0679, 0.2238]], "relaxed_in": "r²SCAN+rVV10", "starting_structure": "a calculated one from the Alexandria database"}, "values": {"band_gap_eV": 2.19, "gap_type": "indirect", "valence_top_at": "near k = (−0.55, 0.22, 0.43)", "conduction_bottom_at": "zone-boundary point k = (0, 0.5, 0)", "least_direct_gap_eV": 2.27, "least_direct_gap_at": "near k = (0.05, −0.52, 0.26)", "band_gap_with_spin_orbit_eV": 2.15}, "ground_state": {"method": "r²SCAN+rVV10", "program": "dft", "energy_above_hull_meV_per_atom": 39, "band_gap_eV": 1.51, "magnetic_order": "none"}, "notes_on_the_results": {"notes": ["The gap with spin–orbit coupling is HSE06's, less the 0.04 eV that the coupling takes from the gap in r²SCAN on this structure."]}, "run_times": {"this_property": ["HSE06 single point with band energies (8 atoms, 48 k-points, bands at 9 k-points): 9 s on 16 vCPUs (Intel Xeon).", "r²SCAN single point (8 atoms, 48 k-points): 6 s on 4 vCPUs (Intel Xeon).", "r²SCAN single point (8 atoms, 180 k-points): 9 s on 16 vCPUs (Intel Xeon).", "r²SCAN single point with band energies (8 atoms, 48 k-points, bands at 197 k-points): 7 s on 16 vCPUs (Intel Xeon).", "r²SCAN single point with band energies, 3 runs (8 atoms, 48 k-points): from 8 s (bands at 15 k-points) to 19 s (bands at 83 k-points) on 4 vCPUs (Intel Xeon), summing to 43 s.", "r²SCAN+SOC single point with band energies (8 atoms, 48 k-points, with a search for the band edges over many further k-points): 6 s on 16 vCPUs (Intel Xeon).", "Together these used 12 vCPU-minutes.", "Of these, the runs added for a study of the band edges with spin–orbit coupling (methods run: r²SCAN, r²SCAN+SOC) used 9.1 vCPU-minutes.", "A calculation may also rest on runs that weren't added for it."]}}